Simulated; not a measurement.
{"formula": "BaZr0.5Bi0.5O3", "space_group": "Pm-3m", "property": "random alloy", "of": {"alloy": "BaZr1-xBixO3", "x": 0.5}, "method": {"name": "r²SCAN on a special quasirandom cell of 80 atoms, at 0 K and without the entropy of mixing; the gap is HSE06's without spin–orbit coupling, from that cell's highest filled level to its lowest empty one", "program": "The DFT code, and icet 4.0 for the arrangement", "known_error": "In our tests on 27 semiconductors to which it gave under 1 eV, HSE06 missed the measured gap by 0.2 eV on average."}, "notes": ["The gap is that of one small arrangement, whose outermost levels may lie on a few atoms, so it can differ in a larger cell.", "Zr and Bi differ by an odd number of valence electrons. The cell has no spin and no defect to compensate that, where a real alloy may trap or compensate its carriers.", "Neither end member was found to have moments, and the cell was calculated without spin.", "Spin–orbit coupling is left out, which may narrow the gap.", "The distances are means over each shared site's 6 nearest atoms."], "structure": {"cell": {"a": 4.281}, "sites": [["Ba", "1a", 0, 0, 0], [{"Zr": 0.5, "Bi": 0.5}, "1b", 0.5, 0.5, 0.5], ["O", "3c", 0, 0.5, 0.5]], "relaxed_in": "r²SCAN", "starting_structure": "one between the relaxed BaZrO3 and BaBiO3, both begun in the structure of BaZrO3, which is a measured one from the Crystallography Open Database"}, "values": {"band_gap_eV": 0.78, "mixing_energy_meV_per_atom": 8.4, "interaction_parameter_eV_per_shared_site": 0.167, "formation_energy_eV_per_atom": -2.773, "density_g_per_cm3": 7.1, "volume_Å3_per_atom": 15.69, "volume_above_vegards_law_percent": -0.5, "mean_nearest_neighbour_distances_Å": {"Zr–O": 2.11, "Bi–O": 2.2}}, "ground_state": {"method": "r²SCAN", "program": "dft", "energy_above_hull_meV_per_atom": 22}, "notes_on_the_results": {"notes": ["By a learned potential, BaBiO3 would distort in this structure and gain 30 meV per atom. Its energy and volume leave that out, while the alloy's cell was free to distort, so the mixing energy may be too low, and the departure from Vegard's law may be the distortion's.", "Among measured and predicted phases the hull is of BaBiO3 (C2/m) and BaZrO3 (Pm-3m), and lies 14 meV per atom below the end members in this structure, from which the mixing energy is taken.", "The structure is the supercell's average, in BaZrO3's symmetry, and the atoms lie up to 0.46 Å from its sites. A learned potential took the relaxation's first steps, and DFT finished it.", "The formation energy is relative to bcc Ba, rhombohedral Bi, ω-Zr (lower in r²SCAN than its usual form) and O₂ molecules."]}, "run_times": {"this_property": ["r²SCAN single point, 2 runs (5 atoms): 3 s (500 k-points) and 4 s (128 k-points, spin-polarised) on 4 vCPUs (AMD EPYC).", "r²SCAN relaxation (5 atoms, 128 k-points, 4 steps): 3 s on 4 vCPUs (AMD EPYC).", "r²SCAN single point with band energies, 2 runs (5 atoms, 128 k-points): 2 s (bands at 4 k-points) and 9 s (bands at 49 k-points) on 4 vCPUs.", "The learned potential PET-MAD, first guess at the structure, which DFT may not use (5 atoms): 8 s on 4 vCPUs (AMD EPYC).", "r²SCAN single point, 5 runs (5 atoms): from 4 s (128 k-points, spin-polarised) to 6 s (108 k-points, spin-polarised) on 4 vCPUs (Intel Xeon), summing to 23 s.", "r²SCAN single point (80 atoms, 4×4×4 k-mesh): 1.9 min on 16 vCPUs (AMD EPYC).", "r²SCAN relaxation, 3 runs (5 atoms): from 6 s (256 k-points, 2 steps) to 8 s (500 k-points, 4 steps) on 4 vCPUs (Intel Xeon), summing to 21 s.", "r²SCAN relaxation (80 atoms, 3×3×3 k-mesh, 8 steps): 4.9 min on 16 vCPUs (Intel Xeon).", "r²SCAN single point with band energies (5 atoms, 9×9×9 k-mesh, bands at 118 k-points): 5 s on 4 vCPUs (Intel Xeon).", "r²SCAN single point with band energies, 3 runs (80 atoms, 3×3×3 k-mesh): from 1.7 min (bands at 30 k-points) to 6.5 min (bands at 119 k-points) on 16 vCPUs, summing to 10 min.", "The learned potential PET-MAD, relaxations of the shaken end members, with the choice of their supercell (80 atoms): 2.6 min on 4 vCPUs (AMD EPYC).", "icet and the learned potential PET-MAD, search for a special quasirandom structure, and its relaxation to start DFT from (80 atoms): 69 s on 4 vCPUs (AMD EPYC).", "r²SCAN relaxation, unconverged (80 atoms, 3×3×3 k-mesh, 7 steps): 4.2 min on 16 vCPUs (Intel Xeon).", "HSE06 single point with band energies (80 atoms, 4 k-points, bands at 3 k-points): 2.7 min on 32 vCPUs (Intel Xeon).", "Together these used 7.4 vCPU-hours.", "Its runs, timed or not, include those on its pure end members."]}}